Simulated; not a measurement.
{"formula": "CuZnSi2O6", "space_group": "C2/c", "property": "Bader charges", "method": {"name": "r²SCAN+U (U = 3 eV on Cu), with Bader's analysis of the density", "program": "our DFT code", "known_error": "In our tests on over 100 crystals, our DFT code's and VASP's mean charges of an element differed by 0.01 e in the median, and by about 0.3 e at most, in perchlorates, where our DFT code's match a calculation with all the electrons."}, "notes": ["Sites are numbered by element in the order of the structure's list, and are given only where an element's atoms differ by 0.05 e or more.", "A Bader charge is not an oxidation state: in a salt it's usually smaller, and in an alloy it also counts how the atoms share the space.", "Our own script averages the atoms' charges, and gives any maximum of the density on a bond between two like atoms of a non-metal or metalloid to those atoms.", "The remaining notes are on the crystal's structure and ground state.", "In our tests on ten oxides and oxychlorides of divalent Cu, the gap in r²SCAN with a U missed measured ones by 0.4 eV on average, and was from 1.0 too narrow to 0.4 too wide.", "r²SCAN+U can choose the wrong magnetic order, or give one to a crystal that really has none."], "values": {"mean_charges_e": {"Cu": 1.32, "Zn": 1.37, "Si": 3.33, "O": -1.56}, "charges_of_unlike_sites_e": {"O1": -1.49, "O2": -1.51, "O3": -1.69}, "mean_basin_volumes_Å3": {"Cu": 9.2, "Zn": 10.7, "Si": 2.8, "O": 14.2}}, "structure": {"cell": {"a": 9.839, "b": 9.277, "c": 5.236, "beta": 112.2}, "sites": [["Cu", "4e", 0, 0.103, 0.25], ["Zn", "4e", 0, 0.7631, 0.25], ["Si", "8f", 0.1992, 0.4141, 0.2417], ["O", "8f", 0.1208, 0.0899, 0.634], ["O", "8f", 0.1229, 0.2615, 0.1273], ["O", "8f", 0.148, 0.4714, 0.4854]], "relaxed_in": "r²SCAN+U (U = 3 eV on Cu)", "starting_structure": "a calculated one from the Materials Project"}, "ground_state": {"method": "r²SCAN+U", "program": "our DFT code", "energy_above_hull_meV_per_atom": 39, "magnetic_order": "antiferromagnetic"}, "run_times": {"this_property": ["Our DFT code, r²SCAN+U single point with Bader charges (20 atoms, 175 k-points, spin-polarised): 52 s on 16 vCPUs (AMD EPYC)."]}}